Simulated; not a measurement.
{"formula": "W2Rh2Pt", "space_group": "C2/c", "property": "plasma frequency and Fermi velocity", "method": {"name": "r²SCAN", "program": "The DFT code and BoltzTraP2 26.3.1", "known_error": "In our tests on 28 metals, its plasma frequencies missed the measured ones by 13% in the median and were mostly too high, most of all in the magnets Fe and FeSn, at 1.7 and 2.6 times the measured."}, "notes": ["BoltzTraP2 interpolated the bands from 2921 irreducible k-points. The sums over the Fermi surface are at 300 K, without spin–orbit coupling. The plasma frequency is Drude's, unscreened. All electrons are taken to have one mean free path λ, which isn't calculated. Correlations that make electrons heavier are left out."], "values": {"plasma_frequency_eV": 3.56, "rms_fermi_velocity_1e5_m_per_s": 3.29, "resistivity_times_mean_free_path_1e-16_ohm_m2": 13.9, "lowest_plasma_frequency_eV": 3.05, "highest_plasma_frequency_eV": 4.01, "resistivity_times_mean_free_path_along_best_axis_1e-16_ohm_m2": 11.2, "resistivity_times_mean_free_path_along_worst_axis_1e-16_ohm_m2": 18.3}, "structure": {"cell": {"a": 9.324, "b": 4.787, "c": 7.121, "beta": 111.81}, "sites": [["W", "8f", 0.1058, 0.1597, 0.4655], ["Rh", "8f", 0.1957, 0.3271, 0.1497], ["Pt", "4e", 0, 0.6655, 0.25]], "relaxed_in": "r²SCAN", "starting_structure": "a calculated one from the Alexandria database"}, "ground_state": {"method": "r²SCAN", "program": "dft", "energy_above_hull_meV_per_atom": 98, "magnetic_order": "none"}, "notes_on_the_results": {"notes": ["The plasma frequency is 4.01 eV at 6° from a, 3.57 along b and 3.05 at 6° from the normal to the ab plane, with a root mean square of 3.56. On their own k-mesh, these sums have 0.66 states per eV and atom at the Fermi level.", "The resistivity times λ is 11.2 × 10⁻¹⁶ Ω m² at 6° from a, 13.9 along b and 18.3 at 6° from the normal to the ab plane, with a harmonic mean of 13.9."]}, "run_times": {"this_property": ["r²SCAN single point with band energies, 9 runs (10 atoms, 320 k-points): from 13 s (bands at 428 k-points) to 38 s (bands at 320 k-points) on 16 vCPUs, summing to 3.2 min.", "BoltzTraP2, band interpolation and Boltzmann transport, 4 runs (10 atoms, 8 bands): from 5 s (137 irreducible k-points) to 54 s (2,921 irreducible k-points) on 4 vCPUs (AMD EPYC), summing to 74 s.", "Together these used 57 vCPU-minutes."]}}